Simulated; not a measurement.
{"formula": "Ni2RhPdSi2", "space_group": "P4mm", "property": "orbital make-up of the electronic states", "method": {"name": "r²SCAN, with Löwdin's projections of the states", "program": "our DFT code", "known_error": "In our tests on 61 crystals, our DFT code and VASP agreed within 0.05 eV on a centre and 1 point on a share nine times in ten, but another choice of orbitals often changes a share by 10 to 60% of itself, and typically moves a centre by 0.1 eV, or by 0.3 for an early metal's d and 0.7 for a metal's p."}, "notes": ["Our DFT code projects the states on free atoms' orbitals, made orthogonal by Löwdin's method, and our own script averages over energy, so counts and shares are approximate.", "A shell's centre is the mean energy of the middle 80% of its filled states, over all its element's atoms, and its marks are the means around their 10% and 90% points. Its count includes its share of the bonds, so a formally empty shell has one too.", "Energies are from the Fermi level, and states are counted down to −12 eV, or −17 for Si 3p. A shell may have gaps between its marks, so its centre is a mean and needn't be a level. Weight in a distant band can pull a mark far out, and the centre too.", "Densities of states are of both spins, and are converged to about 5%, except beside narrow peaks and in dips. Those at the Fermi level are averaged over about 0.1 eV, so beside a steep edge they take in its tail.", "The rest of the states lies in shells that aren't named, such as most elements' outer s, or in no orbital, as between the atoms. Most metals' empty p shells aren't projected on, so their neighbours' counts and shares take in part of that weight."], "structure": {"cell": {"a": 3.48, "c": 6.075}, "sites": [["Ni", "2c", 0.5, 0, 0], ["Rh", "1a", 0, 0, 0.3625], ["Pd", "1b", 0.5, 0.5, 0.6381], ["Si", "1a", 0, 0, 0.7521], ["Si", "1b", 0.5, 0.5, 0.2473]], "relaxed_in": "r²SCAN", "starting_structure": "a calculated one from the Open Quantum Materials Database"}, "values": {"filled_shells": {"Ni 3d": {"electrons_per_atom": 8.9, "centre_eV": -2.23, "lower_mark_eV": -4.4, "upper_mark_eV": -0.9}, "Rh 4d": {"electrons_per_atom": 8.5, "centre_eV": -2.61, "lower_mark_eV": -5.2, "upper_mark_eV": -0.8}, "Pd 4d": {"electrons_per_atom": 9.3, "centre_eV": -3.78, "lower_mark_eV": -5.9, "upper_mark_eV": -1.6}, "Si 3p": {"electrons_per_atom": 2.8, "centre_eV": -4.59, "lower_mark_eV": -6.8, "upper_mark_eV": -1.6}}, "states_at_the_fermi_level_per_eV_per_atom": 0.32, "mean_states_per_eV_per_atom_in_ranges_from_the_fermi_level": {"−1.5 to 0 eV": 1.16, "−0.3 to 0 eV": 0.38, "0 to 0.3 eV": 0.29, "0 to 1.5 eV": 0.2}, "shares_at_the_fermi_level_percent": {"Ni 3d": 44, "Rh 4d": 22, "Si 3p": 19, "Pd 4d": 5, "the rest": 10}, "states_at_the_fermi_level_per_eV_per_atom_of_its_element": {"Ni 3d": 0.42, "Rh 4d": 0.42, "Pd 4d": 0.1, "Si 3p": 0.18}}, "ground_state": {"method": "r²SCAN", "program": "our DFT code", "energy_above_hull_meV_per_atom": 0, "magnetic_order": "none"}, "notes_on_the_results": {"notes": ["Within 1.5 eV of the Fermi level the density of states, per eV and atom and averaged over about 0.1 eV, is highest (2.31) at −1.25 eV. It stays above half of that from −1.88 to −0.73 eV, which reaches beyond those 1.5 eV. Within 1.5 eV of the Fermi level it is lowest (0.099) at +0.65 eV."]}, "run_times": {"this_property": ["Our DFT code, r²SCAN single point with density of states (6 atoms, 600 k-points, 3,971-point k-mesh for the density of states): 51 s on 4 vCPUs (AMD EPYC)."]}}